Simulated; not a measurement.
{"title": "On Co(0001) with an adatom, one Co atom takes 1 PF₃", "sort": "ligands on a metal's adatom", "process": "A model of a step in thermal atomic layer etching. Materials and reagents are varied systematically, so this pair needn't be a known or workable etch.", "surface": "Co(0001) with an adatom. The reacting atom is the added Co. It starts with 3 Co as neighbours.", "notation": "Each energy is that of its equation's right side less the left, so it's negative where energy is released. What isn't in square brackets is a gas.", "series": [{"series": "On metals with an adatom, a metal atom takes 1 PF₃", "what_changes": "the surface", "here": "Co(0001) with an adatom"}, {"series": "On Co(0001) with an adatom, one Co atom takes one PF₃ after another", "what_changes": "their number", "here": 1}], "method": {"slab": "The slab was cut from the crystal at r²SCAN+rVV10's lattice, with 3 atomic layers, of which the lowest is held at the bulk's places. One further atom sits where the crystal would go on. For this record DFT relaxed all but the 25 held atoms of the slab's 76 (Co₇₆), in a periodic cell of 12.32 by 12.32 Å at 60° (1.31 nm²) that is 25 Å high.", "dft": "Plane-wave PAW DFT in our DFT code, with a cutoff of 570 eV (around which the plane waves fade out), a 3×3 mesh of k-points centred on Γ, Gaussian smearing of 0.1 eV and a dipole correction. Each gas is one molecule in a box, at the same cutoff. Structures were converged on r²SCAN+rVV10's own forces, to 0.03 eV/Å unless a doubt says otherwise, by our optimiser, in which a learned potential only chooses the next point. Each energy is then a single point with a search for lower electronic states, magnetic ones included. That search keeps the metal's magnetic order.", "search": "Each changed surface was searched with the potential PET-MAD-S 1.6, learned from r²SCAN without spin, with D3(BJ) added, in 144 to 192 relaxations from random starts, short hot dynamics and ligands placed anew. The lowest forms were then annealed and ranked again by a second learned potential, for further starts. Only forms in which every ligand is whole and bonded to the reacting atom, and no other metal atom has moved by over 1.6 Å, were counted. Each ligand also had to be no more than 0.3 Å further from the adatom than from the terrace. Molecules' shapes and spins were searched with the learned potential OrbMol-v2. DFT relaxed the lowest one or few of each, and its own lowest is given. A lower form may exist.", "crystal": "The bulk crystal is Co in the space group P6_3/mmc, relaxed in r²SCAN+rVV10, with a 22×22×12 mesh of k-points."}, "known_errors": ["This sort of step hasn't been checked against measurements on surfaces.", "A search with twice the effort and another seed led DFT to a form of one of the changed surfaces over 0.1 eV lower in 11 of 46 repeated cases (by up to 1.33 eV). Those repeats were made without any deeper search. On halides, slabs with 1.5 to 2.1 times the atoms changed 12 cases' energies by 0.076 eV on average (2.1% of their mean size), and by at most 0.22. VASP, on the same structures and where it found the same total moments, changed 26 cases' energies by 0.035 eV on average (1.3% of their mean size), and by at most 0.18. A finer k-mesh changed 24 cases' energies by 0.007 eV on average (0.2% of their mean size), and by at most 0.08.", "Molecules and crystals passed our check of the changes between like cases, against measured or tabulated enthalpies, which include the vibrations that these energies lack. r²SCAN+rVV10's mean errors, with their shares of the enthalpies' mean size, were 0.17 eV (5%) for 19 sublimations of halides, 0.10 eV (9%) for 13 gaseous dimers and adducts, 0.31 eV (33%) for 9 gas reactions that each exchange two to four F for Cl (half of it from InF₃ alone) and 0.33 eV (35%) for 4 reactions that form gaseous acetylacetonates. In the first two groups its values mostly lie above the enthalpies. On r²SCAN+rVV10's structures the four shares were 4, 8, 50 and 52% in HSE06-D3(BJ); 11, 10, 39 and 46% in rev-vdW-DF2; 43, 42, 41 and 53% in RPBE; 4, 5, 35 and 24% in ωB97M-V.", "Energies are electronic ones, extrapolated to no smearing, with no zero-point, thermal or entropy terms and no spin–orbit coupling. They hold for this slab and coverage, and the slab's size wasn't varied for this case.", "These are differences between minima. No barrier was calculated, nor any decomposition of the ligands, and each gas is the one written molecule, though some would condense or form larger ones."], "values": [{"quantity": "energy to take up the last ligand", "definition": "[the starting surface] + PF₃ → [the surface with 1 PF₃ on its Co atom]", "eV": {"r²SCAN+rVV10": -1.26, "rev-vdW-DF2": -1.03, "RPBE": -0.62}}, {"quantity": "energy for the atom to leave with its ligands", "definition": "[the surface with 1 PF₃ on its Co atom] → [the surface without its Co atom] + Co(PF₃)", "eV": {"r²SCAN+rVV10": 4.12, "rev-vdW-DF2": 3.64, "RPBE": 2.93}, "agreement": "The 2 methods with dispersion agree on the sign, and span 0.48 eV, or 12% of r²SCAN+rVV10's value. RPBE, without dispersion, has the same sign as r²SCAN+rVV10."}, {"quantity": "energy of the whole removal from this site", "definition": "[the starting surface] + PF₃ → [the surface without its Co atom] + Co(PF₃)", "eV": {"r²SCAN+rVV10": 2.85, "rev-vdW-DF2": 2.6, "RPBE": 2.32}, "agreement": "The 2 methods with dispersion agree on the sign, and span 0.25 eV, or 9% of r²SCAN+rVV10's value. RPBE, without dispersion, has the same sign as r²SCAN+rVV10."}, {"quantity": "energy of the whole removal from the bulk crystal", "definition": "[one Co atom's share of the bulk crystal] + PF₃ → Co(PF₃)", "eV": {"r²SCAN+rVV10": 3.7, "rev-vdW-DF2": 3.68, "RPBE": 3.16}, "agreement": "The 2 methods with dispersion agree on the sign, and span 0.02 eV, or 1% of r²SCAN+rVV10's value. RPBE, without dispersion, has the same sign as r²SCAN+rVV10."}], "notes": ["In the search for the surface with 1 PF₃ on its Co atom, the learned potential met a form 1.11 eV below its own lowest, in which a ligand broke up or bonded to another atom than a metal's, and which DFT didn't calculate (DFT met a form 0.44 eV lower in which a ligand lay over 0.3 Å nearer to a terrace atom than to the reacting one). That form was passed over, so the state may be metastable.", "For Co(PF₃), a form whose total moment is 2 μB larger lies only 0.13 eV higher in r²SCAN+rVV10. The other methods didn't calculate it."], "states": {"about": "All of these are r²SCAN+rVV10's, unless a key names another method. An atom's number is its place in the cell, and a bonded neighbour is any atom within about 1.3 times the sum of the covalent radii. Atoms' moments are Hirshfeld's. Where a molecule has no bound empty level, its LUMO is a state of its box. A d band's centre is taken from 10 eV below the Fermi level to 5 eV above. The dipole is the whole cell's, and is positive where its positive end is on top. Numbers differ from state to state. Positions are those of the reacting atom, its ligands and their bonded neighbours, or of the atoms around a vacancy, with the vacuum along +z.", "each": [{"state": "the starting surface", "formula": "Co₇₆", "bonded_neighbours_Å": {"Co76": "Co69 2.24, Co68 2.25, Co64 2.25"}, "bonds_that_tie_it_to_the_surface_Å": {"Co76": [2.24, 2.25, 2.25]}, "bader_charges_e": {"Co76": 0.11}, "moments_muB": {"cell": 134.24, "Co76": 2.3}, "work_function_eV": 4.73, "d_band_centres_from_the_fermi_level_eV": {"Co76": -2.08}, "cell's_moment_by_method_muB": {"r²SCAN+rVV10": 134.2, "rev-vdW-DF2": 128.9, "RPBE": 128.9}, "dipole_e_Å": 0.25, "positions_Å": "Co64 9.86 4.18 9.93; Co68 8.59 6.41 9.95; Co69 11.16 6.42 9.93; Co76 9.89 5.67 11.62"}, {"state": "the surface with 1 PF₃ on its Co atom", "formula": "Co₇₆PF₃", "other_starts_relaxed_by_dft_lie_higher_by_eV": [0.01], "bonded_neighbours_Å": {"Co76": "P77 2.14, Co70 2.29, Co65 2.33, Co69 2.34"}, "bonds_that_tie_it_to_the_surface_Å": {"Co76": [2.29, 2.33, 2.34]}, "ligands'_bonds_to_metal_atoms_Å": ["PF₃: P77–Co76 2.14"], "rise_from_its_starting_place_Å": 0.08, "bader_charges_e": {"Co76": 0.18, "P77": 2.41, "sum over the ligands": -0.06}, "moments_muB": {"cell": 133.45, "Co76": 1.83, "P77": -0.03}, "work_function_eV": 4.9, "d_band_centres_from_the_fermi_level_eV": {"Co76": -1.76}, "cell's_moment_by_method_muB": {"r²SCAN+rVV10": 133.4, "rev-vdW-DF2": 128.4, "RPBE": 128.5}, "dipole_e_Å": 0.12, "positions_Å": "Co65 12.32 4.19 9.91; Co69 11.03 6.43 9.92; Co70 13.61 6.43 9.97; Co76 12.34 5.67 11.71; P77 13.56 6.38 13.33; F78 13.19 6.14 14.83; F79 13.80 7.92 13.41; F80 15.04 5.90 13.38"}, {"state": "PF₃", "formula": "PF₃", "bader_charges_e": {"P1": 2.46}}, {"state": "the surface without its Co atom", "formula": "Co₇₅", "moments_muB": {"cell": 129.37}, "work_function_eV": 5.03, "dipole_e_Å": -0.01}, {"state": "Co(PF₃)", "formula": "CoPF₃", "other_starts_relaxed_by_dft_lie_higher_by_eV": [0.13], "bonded_neighbours_Å": {"Co1": "P2 1.97"}, "bader_charges_e": {"Co1": 0.04, "P2": 2.43}, "moments_muB": {"molecule": 1.0, "Co1": 1.09}, "homo_lumo_gap_eV": {"r²SCAN+rVV10": 1.71}, "positions_Å": "Co1 6.78 6.56 8.73; P2 8.03 7.99 8.20; F3 9.24 8.37 9.12; F4 7.50 9.45 7.98; F5 8.84 7.87 6.86"}]}, "run_times": ["r²SCAN+rVV10 relaxation in our DFT code, with the learned potential PET-OMat choosing the steps, 2 runs (75 to 76 atoms): 1,879 to 3,106 s each on 32 vCPUs (AMD EPYC, Intel Xeon).", "r²SCAN+rVV10 single point in our DFT code, with a search for lower electronic states, 6 runs (75 to 80 atoms): 621 to 1,497 s each on 32 vCPUs (AMD EPYC, Intel Xeon).", "rev-vdW-DF2 single point in our DFT code, with a search for lower electronic states, 3 runs (75 to 80 atoms): 205 to 224 s each on 32 vCPUs (AMD EPYC, Intel Xeon).", "RPBE single point in our DFT code, with a search for lower electronic states, 3 runs (75 to 80 atoms): 174 to 315 s each on 32 vCPUs (AMD EPYC, Intel Xeon).", "search for low forms with the learned potential PET-MAD and D3(BJ), 2 runs (75 to 80 atoms): 1,083 to 1,932 s each on 16 vCPUs (AMD EPYC).", "r²SCAN+rVV10 relaxation in our DFT code, with the learned potential PET-MAD choosing the steps, 4 runs (80 atoms): 1,774 to 3,376 s each on 32 vCPUs (AMD EPYC, Intel Xeon).", "anneals by molecular dynamics, and relaxations with a learned potential, and not DFT, 2 runs (75 to 80 atoms): 81 to 105 s each on one shared H100.", "search for a molecule's low forms with the learned potential OrbMol-v2, 2 runs (5 atoms): 12 to 33 s each on 8 vCPUs (AMD EPYC).", "r²SCAN+rVV10 relaxation of a molecule in our DFT code, with the learned potential OrbMol-v2 choosing the steps, 3 runs (4 to 5 atoms): 17 to 558 s each on 16 vCPUs (AMD EPYC).", "r²SCAN+rVV10 single point of a molecule in our DFT code, with a search for lower electronic states (4 atoms): 38 s on 8 vCPUs (AMD EPYC).", "rev-vdW-DF2 single point of a molecule in our DFT code, with a search for lower electronic states (4 atoms): 18 s on 8 vCPUs (AMD EPYC).", "RPBE single point of a molecule in our DFT code, with a search for lower electronic states (4 atoms): 12 s on 8 vCPUs (AMD EPYC).", "r²SCAN+rVV10 single point of a molecule in our DFT code, with a search for lower electronic states, 2 runs (5 atoms): 230 to 234 s each on 16 vCPUs (AMD EPYC).", "rev-vdW-DF2 single point of a molecule in our DFT code, with a search for lower electronic states (5 atoms): 292 s on 16 vCPUs (Intel Xeon).", "RPBE single point of a molecule in our DFT code, with a search for lower electronic states (5 atoms): 46 s on 16 vCPUs (AMD EPYC).", "r²SCAN+rVV10 single point of the bulk crystal in our DFT code, with a search for lower electronic states (2 atoms): 6 s on 16 vCPUs (AMD EPYC).", "rev-vdW-DF2 single point of the bulk crystal in our DFT code, with a search for lower electronic states (2 atoms): 6 s on 16 vCPUs (AMD EPYC).", "RPBE single point of the bulk crystal in our DFT code, with a search for lower electronic states (2 atoms): 4 s on 16 vCPUs (AMD EPYC)."]}